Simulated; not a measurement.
{"material": "amorphous Sn₆₆Zn₂₉Si₅ oxide", "nominal_atomic_percent": {"O": 63.1, "Si": 1.85, "Sn": 24.35, "Zn": 10.7}, "how_its_cells_were_made": "The learned potential PET-MAD-S 1.6 cooled 6 melts of about 99 atoms (starting temperature 3300 to 4100 K) at 73 to 89 K/ps, with its pressure corrected to DFT's, to 45% of their starting temperature, and then to 300 K in a few ps. VASP, in r²SCAN+rVV10 without spin, then relaxed each glass's atoms and volume at 0 K. Springs kept the hot anions from pairing. So fast a quench leaves more disorder than a real glass has, and the composition may really crystallise or unmix.", "cell": "Number 3 of 6. One cell's values scatter about the glass's.", "atoms_in_the_cell": {"O": 63, "Si": 2, "Sn": 24, "Zn": 11}, "structure": {"method": "A learned potential's quench, last relaxed in r²SCAN+rVV10 by our DFT code.", "cubic_cell_side_angstrom": 10.653, "positions_angstrom": {"O": [[1.62, 9.65, 7.59], [5.23, 10.27, 0.72], [0.92, 2.9, 5.03], [10.5, 7.41, 6.18], [5.82, 8.09, 4.22], [4.68, 5.99, 2.86], [9.61, 5.01, 0.54], [3.85, 10.06, 8.97], [9.45, 5.03, 6.28], [10.32, 7.62, 1.84], [1.76, 3.27, 0.13], [0.6, 9.17, 3.7], [8.74, 0.43, 3.48], [2.16, 6.51, 3.94], [6.93, 1.28, 8.64], [1.93, 5.09, 6.4], [6.13, 2.55, 4.42], [6.9, 3.79, 9.9], [9.1, 4.08, 8.6], [7.0, 4.09, 7.01], [5.13, 9.8, 6.34], [7.56, 5.85, 3.72], [3.3, 0.65, 4.29], [3.11, 7.58, 8.98], [0.87, 5.52, 9.12], [3.4, 3.47, 4.64], [0.53, 1.38, 2.97], [4.12, 3.27, 2.16], [4.53, 7.27, 6.7], [6.25, 6.34, 8.95], [1.83, 2.38, 7.86], [4.61, 2.21, 9.83], [8.28, 9.3, 7.24], [2.69, 8.52, 5.59], [1.96, 6.44, 1.0], [7.13, 0.34, 5.51], [5.61, 0.3, 3.25], [10.11, 5.58, 3.74], [7.39, 8.88, 1.96], [9.55, 0.36, 8.74], [6.92, 1.66, 0.96], [4.36, 4.95, 0.15], [8.99, 2.4, 6.39], [10.65, 0.32, 5.89], [9.84, 2.34, 0.21], [2.68, 1.15, 1.67], [4.18, 4.6, 7.85], [2.28, 9.28, 1.06], [0.26, 8.42, 9.66], [3.51, 8.51, 3.06], [7.32, 6.98, 6.3], [1.59, 4.03, 2.76], [8.99, 6.96, 9.07], [6.66, 3.89, 2.24], [4.57, 2.03, 6.79], [7.51, 6.12, 1.15], [9.84, 10.26, 0.98], [7.28, 9.37, 9.98], [5.03, 5.38, 5.27], [5.49, 7.79, 0.79], [8.81, 3.0, 3.37], [8.59, 8.46, 4.38], [1.46, 0.59, 9.88]], "Si": [[6.41, 9.14, 0.65], [8.63, 3.84, 7.06]], "Sn": [[3.88, 10.31, 2.29], [9.39, 9.28, 2.64], [1.14, 4.89, 4.57], [8.67, 4.77, 2.34], [0.78, 9.14, 5.71], [9.95, 1.73, 4.59], [2.34, 2.2, 3.41], [9.06, 9.06, 9.07], [2.72, 4.63, 1.21], [1.63, 7.86, 2.42], [5.56, 3.26, 0.6], [2.04, 9.31, 9.74], [0.53, 1.09, 0.95], [8.91, 6.59, 5.09], [3.63, 8.93, 7.34], [6.38, 7.07, 2.53], [7.9, 5.5, 9.88], [7.0, 8.97, 5.71], [4.0, 7.19, 4.63], [3.05, 3.36, 6.65], [5.16, 0.89, 5.23], [7.22, 1.64, 2.92], [5.82, 5.77, 7.08], [5.19, 4.18, 3.71]], "Zn": [[8.27, 1.65, 10.04], [2.74, 2.09, 9.58], [0.59, 0.85, 7.86], [5.82, 2.86, 8.2], [2.57, 5.79, 8.28], [5.43, 0.4, 9.49], [4.65, 6.73, 10.05], [10.4, 6.22, 7.76], [0.12, 6.69, 0.05], [0.06, 3.83, 9.9], [8.15, 0.68, 7.23]]}}, "density": {"method": "The volume that VASP's r²SCAN+rVV10 gave after the learned potential's quench.", "known_error": "It was 4% from the measured density (root mean square) in 45 oxide glasses and dense films.", "g_per_cm3": 6.36}, "thermal_conductivity": {"method": "Calculated by the harmonic theory of Allen and Feldman, in r²SCAN+rVV10 without spin, by our plane-wave PAW DFT code. That relaxed the cell's atoms again at its volume, to 0.003 eV/Å, and found its force constants by perturbation theory, at 500 eV and Γ. They were interpolated to 4×4×4 wavevectors, with the long-ranged forces of the Born charges. A mode's diffusivity sums its couplings to the others by the heat flux, and we gave that sum's delta function a Gaussian's standard deviation of 1.1 meV, which is four spacings of the lower half of the modes. The modes have Bose–Einstein statistics, and the structure is frozen at every temperature. Anharmonicity, the long free paths of sound waves, any electrons' heat and a film's interfaces are left out.", "known_error": "It usually reads low, and it failed its check on films. For about 55 bulk oxide glasses at room temperature, it gave a median 0.8 of the measured value, and 0.65 to 1.1 for eight in ten. About a quarter of those were measured as diffusivities, which we multiplied by our own heat capacities. For 19 oxide and nitride films the median was 0.8 too, but that range was 0.5 to 1.6, and it predicted the changes between one laboratory's films no better than assuming none. In–Zn and In–Ga–Zn oxides read 0.45 to 0.75, and no oxide of Hf or Zr could be checked. Other temperatures are nearly unchecked, and the cold values can be much lower still, as Si₃N₄'s was at 100 K.", "at_300_k_w_per_m_k": 0.861, "along_x_y_and_z_at_300_k_w_per_m_k": [0.848, 0.846, 0.889], "by_temperature_w_per_m_k": {"100 K": 0.462, "150 K": 0.622, "200 K": 0.732, "250 K": 0.808, "300 K": 0.861, "400 K": 0.926, "500 K": 0.961, "600 K": 0.982}}, "dielectric_response": {"method": "Perturbation theory in r²SCAN+rVV10 by our DFT code, on a shifted 2×2×2 mesh, with the ions' part from the harmonic modes at Γ. One soft mode can dominate that part in a cell.", "known_error": "These weren't themselves checked against measurements. In 356 oxide cells both constants were a median 2% above those of a method in VASP, whose static constant erred by about 25% against measured oxides. That one was 1.6 to 1.8 times too high for five of nine films with much La or Zr, and only 0.4 to 0.6 of the four highest measured constants, those of Nb₂O₅, SrTa₂O₆, LaLuO₃ and a bismuth borate.", "electronic_dielectric_constant": 4.23, "static_dielectric_constant": 13.4, "mean_born_charges_e": {"O": -2.07, "Si": 3.4, "Sn": 4.1, "Zn": 2.28}}, "run_times": ["r²SCAN+rVV10 relaxation, perturbation theory with a field and Allen–Feldman sums in our DFT code (100 atoms): 639 s on 16 vCPUs (AMD EPYC)."]}